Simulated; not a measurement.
{"property": "local vibrational modes of a defect", "host": "bulk 2H-MoS₂", "formula": "MoS2", "defect": "P on a site of S paired with an interstitial H", "symbol": "P_S–H_i", "charge": "0", "space_group_of_the_host": "P6_3/mmc", "series": ["Local modes of an interstitial H paired with another defect, in bulk 2H-MoS₂", "Local modes of P_S–H_i in bulk 2H-MoS₂, by charge", "Local modes of P_S–H_i(0) across hosts"], "method": "Every value is calculated by DFT, and not measured, in the plane-wave PAW program VASP 6.6.1, and is in the meta-GGA r²SCAN unless it's under another method's name. The cell has 72 sites, on the measured lattice (Physical Review B 65, 0921051, 2002), with one mean-value k-point, a cutoff of 500 eV and the PAW files H_GW, Mo_sv_GW, P_GW and S_GW. Each run began with a rough one in PBEsol. The form and spin that it starts from were the lowest at this charge in HSE06, in a search of many sites, shapes and spins in our DFT code, on an earlier build, in which this charge is stable for some Fermi levels. That leaves out states whose carrier spreads into the host's bands. Such a search misses a lower form in about 4% of cases. r²SCAN relaxed that start, and moved each light atom (H#1 and P#2) by ±0.02 Å along three axes. The other force constants began as the perfect supercell's in r²SCAN, with guessed springs for new bonds. Those that a local mode needs were then calculated, by further moves along it, until at least 95% of it lay along calculated moves. That analysis is by our own code. To compare methods, the screened hybrid HSE06 and the GGAs PBEsol and RPBE were each set to relax the defect in that cell, and to move it there along the highest of those modes, up to three (only the highest of a degenerate set), allowing for a small change in their shape. All keep that one lattice. Each method's own would change its values. A stretch's anharmonic levels solve Schrödinger's equation on r²SCAN's curve along that mode alone. That leaves out its coupling to bends, rotation and the neighbours' own motion, which matters most for H between two atoms or in a strong hydrogen bond. There is no dispersion term, spin–orbit coupling, temperature or zero-point expansion of the lattice.", "lab_check": "For modes of H, r²SCAN passed a check against 43 measured lines, mostly stretches, in Si, Ge, III–V and II–VI compounds and oxides. Taking the anharmonic fundamental where one is given, it was 3.3% off on average and 12% at worst, and its changes between defects in one host were 15% off, with the right sign in all 61 that were over 3%. Ten of those stretches have only a harmonic value, which was 5% too high on average. With the same anharmonic shifts, HSE06 was about 4% off (mostly too high), PBEsol 6% (mostly too low) and RPBE 3%. For modes of heavier atoms, r²SCAN passed a check against 45 measured lines in semiconductors, with none in an oxide. It found no mode for one. Its harmonic values of the rest were 2.0% off on average and 9% at worst, and its changes between defects in one host were 8% off, with the right sign in 269 of the 270 that were over 3%. HSE06 was about 2% off, and PBEsol and RPBE 3 to 4% too low. Over both H and heavier atoms, 45 isotope shifts were 4.6% off. Most of the measured lines were read in abstracts, reviews and tables, and no mode in a gap of the host's bands was among them.", "known_error": "In 95 defects in oxides, nitrides and other crystals with wide gaps, a cell of about twice this size changed local modes by 0.5% on average and 2.6% at most, but for one that relaxed otherwise. A 2×2×2 k-mesh changed those of about 120 defects by 0.2% on average and 3% at most. Harder PAW files at 950 eV changed 115 defects' modes by 0.5% on average and 7% at most. Moving every atom changed three defects' by at most 0.2%. A mode near a band's edge can count as local in one cell and not in another, and one can be missed if it's weakly localised, above all in a gap, or if it lies mostly on a displaced neighbour. Under 1,000 cm⁻¹ HSE06's values, which come from its forces, are now and then rough. ", "definitions": "A local mode here lies outside the perfect crystal's phonon bands (over 1% above their top, or in a gap and 2.5% clear of them), and has at least 30% of its kinetic energy on the light atoms and their neighbours. The defect's other atoms may have modes of their own, which are given apart, and only where they were calculated and lie over 2% above the bands. The point group is that of the atoms within about 3 Å of the defect, to 0.05 Å. Modes that it makes degenerate are given as one, at their mean, since the cell's shape and its k-points can split them, and can lower the point group too. Wavenumbers are harmonic unless they're called anharmonic, and are for each element's commonest isotope. Whether a mode shows in infrared absorption or Raman scattering isn't calculated. A light atom's force constants and own wavenumbers are with every other atom held, along its three principal axes, and aren't lines of a spectrum. Its quartiles are those of the wavenumbers among which its kinetic energy along that axis is shared once all atoms move. Inside the host's bands these are rough, since they rest mostly on the perfect crystal's force constants, and are no sharp lines. A small v is a vacancy.", "structure_in_r²SCAN": {"shape": "One H lies between the sites, with 1 P at 1.40 Å and 3 S at 2.57 to 2.59 Å. One P lies on a 3-fold site of S, with 1 H at 1.40 Å, 3 Mo at 2.37 Å and 1 S at 2.96 Å. Those two atoms are 1.40 Å apart.", "point_group": "C3v", "atoms_Å": {"H#1": "0.000 0.000 0.000", "P#2": "0.000 0.003 -1.401", "Mo#3": "1.625 0.943 -2.845", "Mo#4": "0.000 -1.873 -2.847", "Mo#5": "-1.625 0.944 -2.846"}, "largest_force_left_eV/Å": 0.007}, "electrons_in_r²SCAN": {"net_spin_μB": 0, "least_gap_within_one_spin_at_the_k_point_eV": 1.43, "energies_of_other_net_spins_above_it_unrelaxed_eV": {"2 μB": 1.39}}, "top_of_the_host's_phonon_bands_in_r²SCAN": "476 cm⁻¹, from the force constants of a perfect cell of 120 sites. Those lack the long-range field of the longest longitudinal optical waves, which may lie higher, or in a gap. Without that field a gap among the optical bands can also close, and a mode in it then isn't listed.", "local_modes": [{"r²SCAN_wavenumber_cm⁻¹": 2483, "degeneracy": 1, "lies": "422% above the host's phonon bands", "motion": "It mainly stretches P#2–H#1.", "shares_of_its_kinetic_energy": {"H#1": 0.97, "P#2": 0.03}, "moves_for_a_longest_of_1": {"H#1": "0.00 0.00 1.00"}, "changes_of_bonds_with_those_moves": {"H#1–P#2": 1.03}, "direction_of_H#1's_move": "0° from the c axis", "isotopes_in_r²SCAN": [{"change": "D in place of H at H#1", "wavenumber_cm⁻¹": 1784, "shift_cm⁻¹": -699.2, "ratio_of_H's_to_D's": 1.392}], "anharmonic_in_r²SCAN": {"fundamental_cm⁻¹": 2389, "change_from_the_harmonic_%": -3.8, "first_overtone_cm⁻¹": 4683, "fundamental_with_D_cm⁻¹": 1735, "ratio_of_H's_to_D's": 1.377, "change_in_P#2–H#1_in_Å_and_energy_in_eV": ["-0.300 1.692", "-0.150 0.322", "0.000 0.000", "0.150 0.195", "0.300 0.618", "0.450 1.113"]}, "by_method_cm⁻¹": {"r²SCAN": 2483, "HSE06": 2499, "PBEsol": 2332, "RPBE": 2419}, "methods'_range_as_%_of_their_mean": 6.9}, {"r²SCAN_wavenumber_cm⁻¹": 590, "degeneracy": 2, "split_in_this_cell_into_cm⁻¹": [592, 589], "lies": "24% above the host's phonon bands", "motion": "H#1 moves across its bond to P#2: a bend, or wag.", "shares_of_its_kinetic_energy": {"H#1": 0.91, "P#2": 0.08}, "isotopes_in_r²SCAN": [{"change": "D in place of H at H#1", "no_value": "It then mixes with other modes, or no longer counts as local."}], "by_method_cm⁻¹": {"r²SCAN": 592, "HSE06": 620, "PBEsol": 562, "RPBE": 561}, "methods'_range_as_%_of_their_mean": 10.1}], "light_atoms_in_r²SCAN": [{"atom": "H#1", "neighbours_Å": {"P#2": 1.401}, "principal_axes": [{"axis": "0.00 0.00 1.00", "force_constant_eV/Å²": 22.2, "own_wavenumber_cm⁻¹": 2446, "quartiles_cm⁻¹": [2480, 2480, 2480]}, {"axis": "0.92 0.40 0.00", "force_constant_eV/Å²": 1.21, "own_wavenumber_cm⁻¹": 572, "quartiles_cm⁻¹": [590, 590, 590]}, {"axis": "-0.40 0.92 0.00", "force_constant_eV/Å²": 1.2, "own_wavenumber_cm⁻¹": 570, "quartiles_cm⁻¹": [590, 590, 590]}], "harmonic_zero_point_energy_saved_by_D_meV": 64}, {"atom": "P#2", "neighbours_Å": {"H#1": 1.401, "Mo#4": 2.368, "Mo#3": 2.368, "Mo#5": 2.37}, "principal_axes": [{"axis": "0.00 0.00 1.00", "force_constant_eV/Å²": 38.4, "own_wavenumber_cm⁻¹": 580, "quartiles_cm⁻¹": [340, 440, 440]}, {"axis": "0.99 0.14 0.00", "force_constant_eV/Å²": 15.3, "own_wavenumber_cm⁻¹": 366, "quartiles_cm⁻¹": [310, 370, 400]}, {"axis": "-0.14 0.99 0.00", "force_constant_eV/Å²": 15.1, "own_wavenumber_cm⁻¹": 364, "quartiles_cm⁻¹": [310, 370, 400]}]}], "bonds_by_method_Å": {"H#1–P#2": {"r²SCAN": 1.401, "HSE06": 1.402, "PBEsol": 1.426, "RPBE": 1.41}}, "host_crystal": {"primitive_cell_Å": ["3.1690 0.0000 0.0000", "-1.5845 2.7444 0.0000", "0.0000 0.0000 12.3240"], "supercell_matrices": {"72 sites": [[2, 4, 0], [2, -2, 0], [-1, 0, -1]]}}, "run_times": ["r²SCAN relaxation, force constants and local modes, in VASP, in the small cell (73 atoms): 2,521 s on 16 vCPUs (AMD EPYC).", "HSE06 relaxation and displacements, in VASP, in the small cell (73 atoms): 3,951 s on 32 vCPUs (AMD EPYC).", "PBEsol relaxation and displacements, in VASP, in the small cell (73 atoms): 672 s on 16 vCPUs (AMD EPYC).", "RPBE relaxation and displacements, in VASP, in the small cell (73 atoms): 426 s on 16 vCPUs (AMD EPYC).", "r²SCAN single point at another spin, in VASP, in the small cell (73 atoms): 149 s on 16 vCPUs (AMD EPYC)."]}